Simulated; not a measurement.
{"formula": "Ca2Au6Al3", "space_group": "R-3c", "property": "Bader charges", "method": {"name": "r²SCAN, with Bader's analysis of the density", "program": "our DFT code", "known_error": "In our tests on over 100 crystals, our DFT code's and VASP's mean charges of an element differed by 0.01 e in the median, and by about 0.3 e at most, in perchlorates, where our DFT code's match a calculation with all the electrons."}, "notes": ["A Bader charge is not an oxidation state: in a salt it's usually smaller, and in an alloy it also counts how the atoms share the space.", "Our own script averages the atoms' charges, and gives any maximum of the density on a bond between two like atoms of a non-metal or metalloid to those atoms.", "Electrons between the atoms, as in an electride, count as an atom's unless the density has a maximum there.", "The values leave out spin–orbit coupling."], "values": {"mean_charges_e": {"Ca": 1.49, "Au": -1.37, "Al": 1.74}, "mean_basin_volumes_Å3": {"Ca": 13.9, "Au": 27.4, "Al": 8.0}}, "structure": {"cell": {"a": 8.273, "c": 21.89}, "sites": [["Ca", "12c", 0, 0, 0.0884], ["Au", "36f", 0.0191, 0.3726, 0.3497], ["Al", "18e", 0.2002, 0, 0.25]], "relaxed_in": "r²SCAN", "starting_structure": "a calculated one from the Open Quantum Materials Database"}, "ground_state": {"method": "r²SCAN", "program": "our DFT code", "energy_above_hull_meV_per_atom": 0, "magnetic_order": "none"}, "run_times": {"this_property": ["Our DFT code, r²SCAN single point with Bader charges (22 atoms, 6×6×6 k-mesh): 46 s on 16 vCPUs (Intel Xeon)."]}}